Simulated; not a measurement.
{"formula": "Ca2La3Ge3", "space_group": "P6_3/mcm", "property": "relaxed structure and formation energy", "method": {"name": "r²SCAN", "program": "dft", "known_error": "On alloys and other crystals with few anions or none in our tests, it missed measured formation enthalpies by 0.05 eV per atom and volumes by 1.5% on average. Its competing phases and elements may have used any of our builds. Put on one zero, their energies agreed within 0.13 meV per atom in nine of ten, but about one magnetic run in fifty ended in another state."}, "notes": ["A learned potential took the relaxation's first steps, and DFT finished it. No distortion of lower symmetry was looked for, except any that an order of spins or orbitals brings, so the crystal may be unstable against one.", "The hull is built from a list of measured and predicted phases of these elements, in the same method. Most of those were relaxed by a learned potential and then loosely by DFT, which in a few left the potential's cell as it was.", "The formation energy is relative to fcc Ca, double hcp La and diamond Ge.", "Our list of phases has no other structure of this formula, so none was compared."], "caution": "Some of these results are doubtful; see the notes after them.", "structure": {"cell": {"a": 8.986, "c": 6.719}, "sites": [["Ca", "4d", "1/3", "2/3", 0], ["La", "6g", 0.2706, 0, 0.25], ["Ge", "6g", 0.621, 0, 0.25]], "relaxed_in": "r²SCAN", "before_relaxation": {"source": "a calculated one from the Alexandria database", "space_group": "P6_3/mcm", "cell": {"a": 9.017, "c": 6.683}, "sites": [["Ca", "4d", "1/3", "2/3", 0], ["La", "6g", 0.2721, 0, 0.25], ["Ge", "6g", 0.6226, 0, 0.25]]}}, "values": {"formation_energy_eV_per_atom": -0.843, "energy_above_hull_meV_per_atom": 0, "cohesive_energy_eV_per_atom": 4.29, "band_gap_eV": 0.0, "states_at_fermi_level_per_eV_per_atom": 0.11, "unenhanced_sommerfeld_coefficient_mJ_per_K2_per_mol_of_atoms": 0.27, "density_g_per_cm3": 5.05, "volume_Å3_per_atom": 29.36, "magnetic_order": "antiferromagnetic", "kind_of_order_is_decided_in_this_method": true, "net_moment_μB_per_formula_unit": 0.0, "dimensions_of_bonding": 3, "is_polar": false, "nearest_neighbours_Å": {"La–Ge": 3.04, "Ca–Ge": 3.28}, "neighbours": {"Ca": "6 Ge at 3.28 Å, 2 Ca at 3.36 Å and 6 La at 3.71 Å", "La": "5 Ge (2 at 3.04, 1 at 3.15 and 2 at 3.50 Å) and 4 Ca at 3.71 Å", "Ge": "5 La (2 at 3.04, 1 at 3.15 and 2 at 3.50 Å) and 4 Ca at 3.28 Å"}, "lowest_mixture_of_other_formulas": [{"formula": "La4Ge3", "space_group": "I-43d", "share_of_atoms": 0.656, "formation_energy_eV_per_atom": -0.974, "structure_is_by_analogy": true}, {"formula": "Ca2Ge", "space_group": "Pnma", "share_of_atoms": 0.281, "formation_energy_eV_per_atom": -0.723, "structure_is_from": "the Materials Project"}, {"formula": "Ca", "share_of_atoms": 0.062}], "energy_above_that_mixture_meV_per_atom": 0}, "notes_on_the_results": {"notes": ["The states at the Fermi level are averaged over about 0.1 eV. Its bands overlap so little that this average may be what gives it most of them, so they and the Sommerfeld coefficient are only rough.", "The relaxed crystal is itself among the listed phases, one from Alexandria.", "Only some starts reach its moments, and DFT often gives such a metal moments that the real one lacks, so this one's may not be real.", "It has no gap, as the valence and conduction bands overlap, by at least 0.09 eV."]}, "run_times": {"relaxation_and_ground_state": ["The learned potential PET-MAD, first guess at the structure, which DFT may not use (16 atoms): 10 s on 4 vCPUs (Intel Xeon).", "r²SCAN single point, 4 runs (16 atoms): from 17 s (150 k-points, light settings) to 1.7 min (288 k-points, spin-polarised) on 4 vCPUs, summing to 3.1 min.", "r²SCAN single point, 9 runs (spin-polarised): from 11 s (16 atoms, 150 k-points, light settings) to 64 s (32 atoms, 144 k-points) on 16 vCPUs (AMD EPYC), summing to 5.2 min.", "r²SCAN relaxation (16 atoms, 150 k-points, spin-polarised, 5 steps): 39 s on 16 vCPUs (AMD EPYC).", "r²SCAN relaxation (16 atoms, 150 k-points, 4 steps): 57 s on 4 vCPUs (Intel Xeon 6975P-C).", "r²SCAN single point with band energies, 3 runs (32 atoms, 144 k-points, spin-polarised): from 45 s (bands at 10 k-points) to 1.9 min (bands at 80 k-points) on 16 vCPUs, summing to 4.4 min.", "Together these used 3.0 vCPU-hours."]}}